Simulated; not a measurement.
{"formula": "RhAsO4", "space_group": "I4_1md", "property": "Raman spectrum", "method": {"name": "harmonic modes at Γ, from force constants, Born charges and Raman tensors by perturbation theory in r²SCAN, with Placzek's formula for a powder's areas at 532 nm and 300 K, off resonance", "program": "The DFT code, with our own scripts for the modes, their symmetries and their areas", "known_error": "In our tests on 40 insulators, half of 110 measured Raman lines were met within 1.4%, and nine in ten within 7%."}, "notes": ["Strongest means of largest area. Widths aren't calculated, and a narrow line may stand taller.", "Only a few kinds of bond are examined in naming a mode's motion, so it may also stretch others.", "Polar modes are given at their transverse frequencies, with only the Raman area that is scattered within about 15 cm⁻¹ of those. Their longitudinal and oblique waves scatter at other frequencies, and are left out of the lines, the total and the shares.", "Stability away from Γ wasn't calculated."], "caution": "Some of these results are doubtful; see the notes after them.", "structure": {"cell": {"a": 6.349, "c": 5.949}, "sites": [["Rh", "4a", 0, 0, 0], ["As", "4a", 0, 0, 0.4879], ["O", "8b", 0, 0.1876, 0.2619], ["O", "8b", 0, 0.1899, 0.7242]], "relaxed_in": "r²SCAN", "starting_structure": "a calculated one from the Materials Project"}, "values": {"lines_allowed_by_symmetry": 22, "strongest_line_cm-1": null, "strongest_line_percent_of_area": null, "strongest_line_efficiency_1e-9_per_cm_per_sr": null, "total_efficiency_1e-9_per_cm_per_sr": null, "lines": [{"frequency_cm-1": 18, "symmetry": "B2", "area_percent_of_strongest": null, "kinetic_energy_and_motion": "O 100%"}, {"frequency_cm-1": 141, "symmetry": "E", "area_percent_of_strongest": null, "kinetic_energy_and_motion": "As 67%, Rh 19%; stretches As–O"}, {"frequency_cm-1": 205, "symmetry": "E", "area_percent_of_strongest": null, "kinetic_energy_and_motion": "O 53%, As 31%, Rh 16%"}, {"frequency_cm-1": 224, "symmetry": "B1", "area_percent_of_strongest": null, "kinetic_energy_and_motion": "Rh 54%, As 39%"}, {"frequency_cm-1": 276, "symmetry": "E", "area_percent_of_strongest": null, "kinetic_energy_and_motion": "O 52%, Rh 45%"}, {"frequency_cm-1": 282, "symmetry": "B2", "area_percent_of_strongest": null, "kinetic_energy_and_motion": "O 100%"}, {"frequency_cm-1": 286, "symmetry": "E", "area_percent_of_strongest": null, "kinetic_energy_and_motion": "O 67%, Rh 30%"}, {"frequency_cm-1": 316, "symmetry": "E", "area_percent_of_strongest": null, "kinetic_energy_and_motion": "As 50%, Rh 29%, O 21%"}, {"frequency_cm-1": 398, "symmetry": "A1", "area_percent_of_strongest": null, "kinetic_energy_and_motion": "As 54%, Rh 42%"}, {"frequency_cm-1": 401, "symmetry": "B1", "area_percent_of_strongest": null, "kinetic_energy_and_motion": "As 56%, Rh 39%"}, {"frequency_cm-1": 496, "symmetry": "E", "area_percent_of_strongest": null, "kinetic_energy_and_motion": "O 87%; stretches As–O"}, {"frequency_cm-1": 500, "symmetry": "A1", "area_percent_of_strongest": null, "kinetic_energy_and_motion": "O 86%; stretches As–O"}, {"frequency_cm-1": 565, "symmetry": "B1", "area_percent_of_strongest": null, "kinetic_energy_and_motion": "O 93%"}, {"frequency_cm-1": 604, "symmetry": "E", "area_percent_of_strongest": null, "kinetic_energy_and_motion": "O 97%"}, {"frequency_cm-1": 618, "symmetry": "E", "area_percent_of_strongest": null, "kinetic_energy_and_motion": "O 96%; stretches As–O"}, {"frequency_cm-1": 620, "symmetry": "A1", "area_percent_of_strongest": null, "kinetic_energy_and_motion": "O 88%; stretches As–O"}, {"frequency_cm-1": 640, "symmetry": "B1", "area_percent_of_strongest": null, "kinetic_energy_and_motion": "O 97%; stretches As–O"}, {"frequency_cm-1": 709, "symmetry": "A1", "area_percent_of_strongest": null, "kinetic_energy_and_motion": "O 97%; stretches As–O"}, {"frequency_cm-1": 710, "symmetry": "B1", "area_percent_of_strongest": null, "kinetic_energy_and_motion": "O 99%; stretches As–O"}, {"frequency_cm-1": 715, "symmetry": "E", "area_percent_of_strongest": null, "kinetic_energy_and_motion": "O 87%"}, {"frequency_cm-1": 849, "symmetry": "A1", "area_percent_of_strongest": null, "kinetic_energy_and_motion": "O 98%"}, {"frequency_cm-1": 852, "symmetry": "B1", "area_percent_of_strongest": null, "kinetic_energy_and_motion": "O 99%"}], "optical_modes_by_where_symmetry_allows_them": {"Raman": "6B1 + 2B2", "Raman and infrared": "5A1 + 9E", "neither Raman nor infrared": "2A2"}, "mean_electronic_permittivity": 7.46}, "ground_state": {"method": "r²SCAN", "program": "dft", "energy_above_hull_meV_per_atom": 0, "magnetic_order": "none"}, "notes_on_the_results": {"notes": ["In r²SCAN the crystal has almost no gap, so any laser would be in resonance.", "In r²SCAN the least direct gap is only 0.53 eV, under our limit of 0.7 eV, below which a response of third order depends strongly on the gap, and may not be converged. So the lines' areas are unsettled, and nothing that rests on them counts as a value.", "Its lines under 50 cm⁻¹ aren't counted among the strongest, in the shares or in the efficiencies. They lie close to the laser's own line, and their areas go nearly as the inverse square of an unsure frequency. As calculated, and in percent of the strongest line above 50 cm⁻¹, the area is 262 at 18 cm⁻¹.", "By the unsettled areas, the line of largest area above 50 cm⁻¹, at 849 cm⁻¹ and of symmetry A1, has an efficiency of 3215 × 10⁻⁹ per cm and steradian, and 34% of the area of all the transverse lines above 50 cm⁻¹. Together, they have 9339 × 10⁻⁹ per cm and steradian.", "In the vibration at 849 cm⁻¹, with the largest move of an atom taken as 0.1 Å, the first-order changes of length include −0.01 to +0.07 Å for As–O (1.80 to 1.97 Å long, and changing most at 1.80) and −0.10 to +0.07 Å for Rh–O (1.96 to 2.04 Å long, and changing most at 1.98).", "For the three strongest lines above 50 cm⁻¹ by the unsettled areas, the sites with at least 15% of the kinetic energy are: O1 (96%) in the A1 line at 849 cm⁻¹; O1 (47%) and O2 (41%) in the A1 line at 620 cm⁻¹; O2 (86%) in the A1 line at 500 cm⁻¹. An element's sites are numbered in the structure's order.", "With a least direct gap of only 0.53 eV in r²SCAN, the Raman strengths are rough, and in our test a gap of 1.2 eV gave ZnO the wrong strongest line. They grow fast as a gap narrows, so any error in the gap shows in them, and a laser of 2.33 eV that is near the real gap, or above it, gives other strengths, by resonance.", "The lowest frequency is too near zero to tell whether the crystal would distort, since for such a vibration a real one under 20 cm⁻¹ can't be told from an imaginary one.", "The remaining notes are on the crystal's structure and ground state.", "In a separate calculation of its elastic constants at 0 K, a strain lowered the structure's energy, so it came out mechanically unstable. These values are for it undistorted.", "In r²SCAN, a gap as narrow as this crystal's is often half the real one, or less."]}, "run_times": {"this_property": ["r²SCAN DFPT Γ-point phonons, permittivity and Born charges with their ground state (12 atoms, 7×7×7 k-mesh, further k-points of its own for the field's response): 62 s on 16 vCPUs (AMD EPYC).", "r²SCAN DFPT Raman tensors and χ⁽²⁾ with their ground state (12 atoms, 5×5×5 k-mesh, 9×9×9 k-mesh for the density and further k-points of its own for the field's response): 4.3 min on 16 vCPUs (AMD EPYC).", "Together these used 86 vCPU-minutes."]}}